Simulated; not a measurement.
{"formula": "BaYCuTe3", "space_group": "Cmcm", "property": "point defect", "of": {"defect": "Mg on Y's site"}, "method": {"name": "HSE06 supercell at one k-point, with the atoms held where r²SCAN+rVV10 left them after a search in PBEsol, and corrected for its size", "program": "VASP 6.6.1, with our DFT code for the band gap and the permittivities, and pydefect 0.10.1 for the correction"}, "notes": ["Charges from +1 to −1 were calculated, in a supercell of 48 atoms whose images lie 9.9 Å apart. There, at one mean-value k-point, away from Γ, VASP relaxed eight defect structures with PBEsol, and then, with r²SCAN+rVV10, the best at each charge that the defect held. A relaxation stops, often at its first step in the second functional, once it is predicted to gain under 4 meV more in the first or 8 meV in the second, and that gain is counted. One that runs out of steps may have up to 50 meV left. The size correction (after Kumagai and Oba) uses a static permittivity of 13.5 to 17.6 by axis.", "Only the nearest neighbours are listed, so longer bonds may be left out.", "A shallow level's depth isn't the hybrid's own, since the model takes its mass and permittivity from the study in r²SCAN.", "The remaining notes are on the crystal's structure and ground state.", "r²SCAN+rVV10 puts Cu's and Ag's filled d levels too high, so such a compound's gap is typically 0.6 to 1.1 eV too narrow, and can close.", "With spin–orbit coupling a gap in r²SCAN+rVV10 is usually too narrow, so it needn't be nearer the real one than the gap without."], "caution": "Some of these results are doubtful; see the notes after them.", "values": {"host_band_gap_eV": 1.16, "stable_charges": [0, -1], "transition_levels": [{"charges": "0/-1", "above_valence_band_eV": 0.02, "below_conduction_band_eV": 1.14, "kind": "shallow acceptor"}]}, "structure": {"cell": {"a": 4.41, "b": 14.79, "c": 11.355}, "sites": [["Ba", "4c", 0, 0.2507, 0.25], ["Y", "4a", 0, 0, 0], ["Cu", "4c", 0, 0.5334, 0.25], ["Te", "4c", 0, 0.9306, 0.25], ["Te", "8f", 0, 0.3625, 0.5613]], "relaxed_in": "r²SCAN+rVV10", "starting_structure": "a measured one from the Crystallography Open Database"}, "ground_state": {"method": "r²SCAN+rVV10", "program": "our DFT code", "energy_above_hull_meV_per_atom": 0, "magnetic_order": "none"}, "notes_on_the_results": {"notes": ["VASP then ran HSE06 on two of the defect's structures and on the perfect cell, with the atoms held. Those are the states that were stable in r²SCAN or might become so, and the hybrid hasn't tested any other charge. The valence-band top is the perfect cell's highest level, moved by r²SCAN's step from its k-point to the true top, and the gap of 1.2 eV is HSE06's by our DFT code. These values leave out spin–orbit coupling, which narrows the ground state's gap by 0.19 eV.", "As the Fermi level rises through the gap, the defect's charge goes from 0 to −1. (0/−1) is shallow: no deeper state of its hole was found, and a hydrogen-like model with a calculated band mass of 0.41 free-electron masses binds it by roughly 0.023 eV. No positive state was found to be stable in the gap.", "Counting from the valence-band top, the study from r²SCAN+rVV10's energies, in the same gap, has (0/−1) shallow, about 0.023 eV from the valence-band top by a hydrogen-like model.", "At a charge of −1, it has 6 Te at 2.89 to 3.04 Å and 4 Cu at 3.71 Å, where Y had 6 Te at 3.02 to 3.08 Å and 4 Cu at 3.63 Å.", "In HSE06 some of the charge is in a band at a charge of 0, so that state is left out.", "These further numbers aren't settled. A state at a charge of 0 isn't counted, since some of the charge is in a band. If it is counted, then by HSE06's own states, at 0 and −1, (0/−1) lies 0.02 eV inside the valence band. The energy of so spread a hole depends on the cell. At its one k-point, the perfect crystal's highest filled level lies 0.28 eV below the valence-band top, and the hole gains up to 0.09 eV by exchange with itself."], "on_the_method": {"known_error": "Only two deep acceptors' levels were checked, which were 0.06 and 0.13 eV deeper than measured."}}, "run_times": {"this_property": ["Our DFT code, r²SCAN single point, 2 runs (12 atoms): 10 s (24 k-points) and 18 s (120 k-points) on 4 vCPUs (AMD EPYC).", "Our DFT code, r²SCAN single point with band energies (12 atoms, 80 k-points, bands at 82 k-points): 15 s on 16 vCPUs (AMD EPYC).", "Our DFT code, r²SCAN single point with band energies (12 atoms, 80 k-points, bands at 17 k-points): 11 s on 4 vCPUs (AMD EPYC).", "Our DFT code, HSE06 single point with band energies (12 atoms, 48 k-points, bands at 1 k-point): 3.0 min on 16 vCPUs (AMD EPYC).", "Our DFT code, HSE06 single point (12 atoms, 48 k-points): 2.6 min on 16 vCPUs (AMD EPYC).", "Our DFT code, r²SCAN single point with band energies (12 atoms, 81 k-points, bands at 4 k-points): 20 s on 4 vCPUs (AMD EPYC).", "Our DFT code, r²SCAN DFPT Γ-point phonons, permittivity and Born charges with their ground state (12 atoms, 80 k-points, 605-point k-mesh for the density and further k-points of its own for the field's response): 2.7 min on 16 vCPUs (AMD EPYC).", "pydefect, finite-size charge corrections, 8 runs: 2 to 4 s each on 4 vCPUs (AMD EPYC), summing to 24 s.", "Its runs, timed or not, include those on the perfect crystal, and the semilocal search for the defect's structures."]}}